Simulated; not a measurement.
{"formula": "KIn2CrCl6", "space_group": "P2_1/c", "property": "relaxed structure and formation energy", "method": {"name": "r²SCAN+U+rVV10 (U = 1 eV on Cr)", "program": "dft", "known_error": "On oxides and halides with a U in our tests, it missed measured formation enthalpies by 0.03 eV per atom and volumes by 2% on average. Its competing phases and elements may have used any of our builds. Put on one zero, their energies agreed within 0.13 meV per atom in nine of ten, but about one magnetic run in fifty ended in another state."}, "notes": ["A learned potential took the relaxation's first steps, and DFT finished it. No distortion of lower symmetry was looked for, except any that an order of spins or orbitals brings, so the crystal may be unstable against one.", "The hull is built from a list of measured and predicted phases of these elements, in the same method. Most of those were relaxed by a learned potential and then loosely by DFT, which in a few left the potential's cell as it was.", "The energies of the metals with a U, and of O₂, F₂ and Cl₂, each have a shift that is fitted to measured formation enthalpies.", "A label such as Cl1 counts that element's sites, in the structure's order.", "The formation energy is relative to bcc K, fcc In, Cr's fitted energy and Cl₂'s fitted energy.", "Our list of phases has no other structure of this formula, so none was compared.", "In our tests on five chlorides and bromides, the gap in r²SCAN with a U was up to 1.5 eV too narrow.", "r²SCAN+U+rVV10 can choose the wrong magnetic order, or give one to a crystal that really has none."], "values": {"formation_energy_eV_per_atom": -1.39, "energy_above_hull_meV_per_atom": 52, "band_gap_eV": 1.53, "gap_is_direct": false, "least_direct_gap_eV": 1.61, "density_g_per_cm3": 3.26, "volume_Å3_per_atom": 27.2, "magnetic_order": "ferromagnetic", "kind_of_order_is_decided_in_this_method": true, "net_moment_μB_per_formula_unit": 3.0, "dimensions_of_bonding": 3, "is_polar": false, "nearest_neighbours_Å": {"Cr–Cl": 2.36, "In–Cl": 3.02, "K–Cl": 3.03}, "neighbours": {"K": "6 Cl (2 at 3.03 and 4 at 3.12 Å) and 2 In at 3.92 Å [KCl₆ octahedron, angles 73 to 107°]", "In": "7 Cl at 3.02 to 3.66 Å and 1 K at 3.92 Å [2 more Cl at 3.93 to 3.98 Å]", "Cr": "6 Cl (4 at 2.36 and 2 at 2.37 Å) [CrCl₆ octahedron]", "Cl1": "1 Cr at 2.37 Å, 2 In at 3.02 and 3.11 Å and 1 K at 3.12 Å", "Cl2": "1 Cr at 2.36 Å, 2 In at 3.09 and 3.36 Å and 1 K at 3.12 Å", "Cl3": "1 Cr at 2.36 Å, 1 K at 3.03 Å and 2 In at 3.05 and 3.14 Å"}, "lowest_mixture_of_other_formulas": [{"formula": "In7Cl9", "space_group": "Pa-3", "share_of_atoms": 0.32, "formation_energy_eV_per_atom": -1.074, "structure_is_from": "the Materials Project"}, {"formula": "KInCl3", "space_group": "P-3", "share_of_atoms": 0.3, "formation_energy_eV_per_atom": -1.691, "structure_is_by_analogy": true}, {"formula": "KCrCl3", "space_group": "P2_1/c", "share_of_atoms": 0.2, "formation_energy_eV_per_atom": -1.746, "structure_is_from": "our own calculations"}, {"formula": "CrCl2", "space_group": "Pnnm", "share_of_atoms": 0.18, "formation_energy_eV_per_atom": -1.346, "structure_is_from": "the Materials Project"}], "energy_above_that_mixture_meV_per_atom": 52}, "structure": {"cell": {"a": 6.607, "b": 8.107, "c": 11.698, "beta": 119.75}, "sites": [["K", "2a", 0, 0, 0], ["In", "4e", 0.198, 0.073, 0.7389], ["Cr", "2d", 0.5, 0, 0.5], ["Cl", "4e", 0.1764, 0.1501, 0.4802], ["Cl", "4e", 0.2771, 0.7447, 0.9315], ["Cl", "4e", 0.3883, 0.0637, 0.2794]], "relaxed_in": "r²SCAN+U+rVV10 (U = 1 eV on Cr)", "before_relaxation": {"source": "a calculated one from the Alexandria database", "space_group": "P2_1/c", "cell": {"a": 6.899, "b": 8.117, "c": 12.376, "beta": 121.9}, "sites": [["K", "2a", 0, 0, 0], ["In", "4e", 0.2036, 0.0631, 0.7299], ["Cr", "2d", 0.5, 0, 0.5], ["Cl", "4e", 0.191, 0.1551, 0.4807], ["Cl", "4e", 0.2701, 0.741, 0.9322], ["Cl", "4e", 0.3773, 0.0616, 0.2858]]}}, "notes_on_the_results": {"notes": ["Through its 7 Cl, In shares edges with 3 In and 3 Cr, and corners with 4 In and 1 Cr. Through its 6 Cl, Cr shares edges with 6 In, and corners with 2 In. That count leaves out K.", "Occupations of the d shells' natural orbitals, out of 1 for each spin, with U = 1 eV on Cr: Cr, majority 0.99 × 2, 0.98, 0.38, 0.36 and minority 0.26, 0.25, 0.08 × 3.", "The band gap is indirect, from a point near k = (0.28, 0.24, −0.19) to Γ. Both edges of the gap belong to the majority spin. The least direct gap within one spin lies at a point near k = (0.25, 0.2, −0.18). Here k is in the reciprocal axes of the conventional cell."]}, "run_times": {"relaxation_and_ground_state": ["The learned potential PET-OMat, first guess at the structure, which DFT may not use (20 atoms): 11 s on 4 vCPUs (AMD EPYC).", "r²SCAN+U+rVV10 single point, 11 runs (spin-polarised): from 10 s (20 atoms, 18 k-points, light settings) to 53 s (80 atoms, 4 k-points, light settings) on 16 vCPUs (Intel Xeon), summing to 3.3 min.", "r²SCAN+U+rVV10 single point, 2 runs (20 atoms, 12 k-points, light settings): 27 s (spin-polarised) and 56 s on 4 vCPUs (Intel Xeon).", "r²SCAN+U+rVV10 relaxation, 5 runs (spin-polarised): from 46 s (20 atoms, 72 k-points, 2 steps) to 6.6 min (80 atoms, 32 k-points, 2 steps) on 16 vCPUs (Intel Xeon), summing to 11 min.", "r²SCAN+U+rVV10 single point with band energies, 3 runs (20 atoms, 128 k-points, spin-polarised): from 32 s (bands at 53 k-points) to 1.9 min (bands at 45 k-points) on 16 vCPUs, summing to 3.5 min.", "Together these used 4.8 vCPU-hours."]}}